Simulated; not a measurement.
{"formula": "TlLa2NiO6", "space_group": "P2_1/c", "property": "magnetic ordering temperature, exchange couplings and magnons", "method": {"name": "r²SCAN+U (U = 2.4 eV on Ni) fit to collinear orders' energies, with a classical Monte Carlo", "program": "The DFT code and UppASD 6.0.2", "known_error": "On oxides and fluorides with a U it was mostly too low, and came within a quarter of the measured ordering temperature for 7 of 9 in our first test but only 1 of 11 in a second, where it gave 0.1 to 2 times the measured one, and it was far too high for a ferromagnetic iodide."}, "notes": ["The couplings are from the energies of collinear orders, with the relaxed crystal held. 17 runs were made, in cells of up to 40 atoms. The k-meshes have 36 to 72 points.", "The Curie–Weiss temperature is much rougher than an ordering temperature, and can have the wrong sign where couplings compete.", "A coupling's neighbours are the number of such pairs that an atom of its first site has, on average.", "With the same couplings, quantum spins S would have mean-field and Curie–Weiss temperatures (S + 1)/S times as large as these classical ones.", "With a U the couplings and magnons may still be too strong. Classical spins order too low, which can hide that in the temperature.", "The values leave out spin–orbit coupling.", "The remaining notes are on the crystal's structure and ground state.", "In our tests on oxides, the gap in r²SCAN with a U missed measured ones by 0.5 eV on average, and was about as often too wide as too narrow.", "r²SCAN+U can choose the wrong magnetic order, or give one to a crystal that really has none."], "caution": "Some of these results are doubtful; see the notes after them.", "structure": {"cell": {"a": 5.675, "b": 5.733, "c": 9.756, "beta": 122.04}, "sites": [["Tl", "2a", 0, 0, 0], ["La", "4e", 0.2752, 0.0493, 0.7569], ["Ni", "2d", 0.5, 0, 0.5], ["O", "4e", 0.1474, 0.0323, 0.254], ["O", "4e", 0.2949, 0.6905, 0.0612], ["O", "4e", 0.3739, 0.2267, 0.0569]], "relaxed_in": "r²SCAN+U (U = 2.4 eV on Ni)", "starting_structure": "a calculated one from the Alexandria database"}, "values": {"curie_temperature_K": 44, "mean_field_temperature_K": 55, "curie_weiss_temperature_K": 55, "model_keeps_the_order": true, "magnon_bandwidth_meV": 45, "spin_wave_stiffness_meV_Å2": 157, "exchange_stiffness_pJ_per_m": 0.47, "mean_spins_with_what_they_induce_μB": {"Ni": 1.0}, "chief_couplings": [{"pair": "Ni–Ni", "distance_Å": 5.66, "neighbours": 4, "J_meV": 1.35}, {"pair": "Ni–Ni", "distance_Å": 5.67, "neighbours": 2, "J_meV": 0.21}, {"pair": "Ni–Ni", "distance_Å": 5.73, "neighbours": 2, "J_meV": 0.63}, {"pair": "Ni–Ni", "distance_Å": 5.9, "neighbours": 4, "J_meV": 1.46}, {"pair": "Ni–Ni", "distance_Å": 8.29, "neighbours": 2, "J_meV": 0.64}]}, "ground_state": {"method": "r²SCAN+U", "program": "dft", "energy_above_hull_meV_per_atom": 75, "magnetic_order": "ferromagnetic"}, "notes_on_the_results": {"notes": ["They are fitted to E = −Σ J e·e over pairs of unit vectors, so a positive J favours parallel spins. There are 6 couplings, out to 8.3 Å, which take in those of longer bonds. Of the couplings, 1 is too small to tell from none, and taken as none. The fit has no separate term for one bond within that reach, at 8.07 Å, so its coupling is either missing or taken in by others. The fit misses the energies by 0.20 meV per spin, where those energies span 11 meV per spin. So large a misfit could hide weak couplings that matter, so the results are rough.", "All of one atom's couplings add up to: Ni +14.2 meV.", "In the model this order is stable against every small turn, so no spiral, canting or other order lies lower.", "The magnons are from linear spin-wave theory without anisotropy. Their stiffness is the geometric mean of three principal values that run from 100 to 280 meV Å².", "The remaining notes are on the crystal's structure and ground state.", "The gap depends on the magnetic order: on the k-points of the final runs in r²SCAN+U, an order with opposed spins at +6.9 meV per Ni has a gap about 0.4 eV wider than the given order's."]}, "run_times": {"this_property": ["r²SCAN+U single point, 17 runs (spin-polarised): from 18 s (20 atoms, 72 k-points) to 51 s (40 atoms, 40 k-points) on 16 vCPUs (Intel Xeon), summing to 9.2 min.", "UppASD, classical Heisenberg Monte Carlo temperature scan with the model's ground state and spin waves (2 spins and 14 couplings per cell, supercells of some thousands of spins): 26 s on 16 vCPUs (AMD EPYC).", "Together these used 2.6 vCPU-hours."]}}